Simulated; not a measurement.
{"formula": "BaRuAs", "space_group": "P4/nmm", "property": "Bader charges", "method": {"name": "r²SCAN+rVV10, with Bader's analysis of the density", "program": "our DFT code", "known_error": "In our tests on over 100 crystals, our DFT code's and VASP's mean charges of an element differed by 0.01 e in the median, and by about 0.3 e at most, in perchlorates, where our DFT code's match a calculation with all the electrons."}, "notes": ["A Bader charge is not an oxidation state: in a salt it's usually smaller, and in an alloy it also counts how the atoms share the space.", "Our own script averages the atoms' charges, and gives any maximum of the density on a bond between two like atoms of a non-metal or metalloid to those atoms.", "Electrons between the atoms, as in an electride, count as an atom's unless the density has a maximum there."], "structure": {"origin_choice": 2, "cell": {"a": 4.18, "c": 9.796}, "sites": [["Ba", "2c", 0.25, 0.25, 0.2884], ["Ru", "2a", 0.75, 0.25, 0], ["As", "2c", 0.25, 0.25, 0.8728]], "relaxed_in": "r²SCAN+rVV10", "starting_structure": "a calculated one from the Alexandria database"}, "values": {"mean_charges_e": {"Ba": 0.95, "Ru": -0.25, "As": -0.7}, "mean_basin_volumes_Å3": {"Ba": 41.1, "Ru": 18.0, "As": 26.4}}, "ground_state": {"method": "r²SCAN+rVV10", "program": "our DFT code", "energy_above_hull_meV_per_atom": 150, "magnetic_order": "none"}, "run_times": {"this_property": ["Our DFT code, r²SCAN+rVV10 single point with Bader charges (6 atoms, 576 k-points): 19 s on 4 vCPUs (Intel Xeon)."]}}